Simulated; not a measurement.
{"formula": "ThPd2Si2", "space_group": "I4/mmm", "property": "phonon-limited electrical resistivity", "method": {"name": "Harmonic phonons and their coupling to the electrons by linear response in r²SCAN, without spin–orbit coupling, and then the Boltzmann equation, whose result our own script scales to the converged plasma energy", "program": "dft", "known_error": "In our tests it gave 0.35 to 1.6 times the measured resistivities of 37 compounds, and typically 0.85 times."}, "notes": ["The mesh of phonons stands for a supercell 12 Å wide. The electrons' smearing of 0.4 eV, with which the phonons were calculated, can hide a weak charge-density wave. For the sums over the Fermi surface, the phonons and their coupling were interpolated onto a much denser mesh.", "The resistivity that is given without an axis is the inverse of the conductivity's mean over directions, the mean free path is a mean too, and the plasma energy a root mean square.", "Spin fluctuations are left out, and if they are strong here they would add to the resistivity. Spin–orbit coupling is left out, which may matter with Th.", "In our tests on 20 superconductors, λ in r²SCAN was typically 1.5 times the value inferred from experiment."], "caution": "Some of these results are doubtful; see the notes after them.", "values": {"resistivity_300K_microohm_cm": 18, "resistivity_by_axis_300K_microohm_cm": {"a": 25, "c": 12}, "resistivity_rise_300K_percent_per_K": 0.36, "resistivity_77K_microohm_cm": 3.1, "resistivity_of_8nm_wire_along_best_of_three_axes_300K_microohm_cm": 21, "current_weighted_mean_free_path_300K_nm": 7.8, "drude_lifetime_300K_fs": 11, "electronic_thermal_conductivity_by_wiedemann_franz_300K_W_per_m_K": 41, "plasma_energy_eV": 4.9, "plasma_energy_by_axis_eV": {"a": 4.4, "c": 5.9}, "root_mean_square_fermi_speed_1e6_m_per_s": 0.63, "states_of_both_spins_at_fermi_level_per_eV_per_atom": 0.43, "electron_phonon_coupling_lambda": 0.4, "transport_electron_phonon_coupling": 0.41, "phonon_energy_below_which_half_of_the_transport_coupling_lies_meV": 12, "phonon_energy_below_which_half_of_the_resistivity_at_77K_lies_meV": 12}, "structure": {"cell": {"a": 4.224, "c": 10.006}, "sites": [["Th", "2a", 0, 0, 0], ["Pd", "4d", 0, 0.5, 0.25], ["Si", "4e", 0, 0, 0.3815]], "relaxed_in": "r²SCAN", "starting_structure": "a calculated one from the Materials Project"}, "ground_state": {"method": "r²SCAN", "program": "dft", "energy_above_hull_meV_per_atom": 0, "magnetic_order": "none"}, "notes_on_the_results": {"notes": ["In μΩ cm, the resistivity is 1207 times the transport coupling, λ_tr, over the square of the plasma energy in eV, times 0.95 for how fully 300 K excites the phonons, and times 0.94 for the rest: the current favours the states that scatter least, and the bands change within kT of the Fermi level. The rise with temperature and the value at 77 K are by Ziman's formula, which at 77 K lay 10 to 80% above the full Boltzmann equation in our tests.", "The wire is a square one along c, the best of three directions at right angles, whose walls scatter every electron diffusely. Wires in other directions may differ: in our two tests on cubic metals, they gave up to 7% more in NiAl, and about twice as much in ReO₃.", "The mean free path isn't scaled to the converged plasma energy, and its convergence with the mesh for the Fermi surface wasn't checked. With an eighth of the points on the mesh for the Fermi surface, the resistivity comes out within 1%, and the wire's differs by under 1%. The full mesh's density of states is within 3% of the converged one. The phonons' own mesh wasn't refined. At q = (0.5, 0, 0.5) in the reciprocal axes of the cell that is given, where a distortion would double the primitive cell, the phonons are merely interpolated, so an instability there could be missed.", "The remaining notes are on the crystal's structure and ground state.", "Learned potentials relaxed some other structures of this formula and put them higher, and DFT didn't calculate them, so one may still be lower."]}, "run_times": {"this_property": ["r²SCAN single point, 2 runs (5 atoms): 6 s (128 k-points) and 10 s (972 k-points) on 4 vCPUs (Intel Xeon).", "r²SCAN relaxation (5 atoms, 512 k-points, 3 steps): 21 s on 4 vCPUs (Intel Xeon).", "r²SCAN DFPT electron–phonon coupling with its ground state, Boltzmann resistivity and Eliashberg equations (5 atoms, 432 k-points, 16-point q-mesh, 8,192-point fine k- and q-mesh): 1.8 h on 16 vCPUs (Intel Xeon).", "Together these used 29 vCPU-hours."]}}